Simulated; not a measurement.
{"formula": "Li2ZnCoF6", "space_group": "R3", "property": "orbital make-up of the electronic states", "method": {"name": "r²SCAN+U (U = 2.3 eV on Co), with Löwdin's projections of the states", "program": "our DFT code", "known_error": "In our tests on eleven compounds of Cr to Ni, VASP's U, which acts on other orbitals than our DFT code's, gave the d states 1 to 9 points more of the valence edge, in one made the lowest empty state another band's, and moved the d states' centre up by up to 0.4 eV and the anion's p down by up to 0.6 in the five where those were compared, while another choice of orbitals often changes a share by 10 to 60% of itself."}, "notes": ["Our DFT code projects the states on free atoms' orbitals, made orthogonal by Löwdin's method, and our own script averages over energy, so counts and shares are approximate.", "A shell's centre is the mean energy of the middle 80% of its filled states, over all its element's atoms, and its marks are the means around their 10% and 90% points. Its count includes its share of the bonds, so a formally empty shell has one too.", "What a shell has below the lowest energy that is counted, as in the 2s bands of N, O and F, is left out, so its count can be short.", "In our tests against measurement (in arXiv:1505.05245 and arXiv:2007.11150), r²SCAN put the d states of Zn and Cd 1.6 to 3.2 eV too high.", "Energies are from the valence-band top, and states are counted down to −12 eV, or −17 for Zn 3d. A shell may have gaps between its marks, so its centre is a mean and needn't be a level. Weight in a distant band can pull a mark far out, and the centre too.", "The U lowers the filled states of the shell that it acts on and raises the empty ones, so these figures depend on its size.", "The shares of the highest filled and the lowest empty state are means over any states that are degenerate with them. Those within 0.3 eV can differ, since a flatter band nearby can outweigh that state.", "The rest of the states lies in shells that aren't named, such as most elements' outer s, or in no orbital, as between the atoms. Most metals' empty p shells aren't projected on, so their neighbours' counts and shares take in part of that weight.", "The remaining notes are on the crystal's structure and ground state.", "In our tests on five chlorides and bromides, the gap in r²SCAN with a U was up to 1.5 eV too narrow. We have tested no fluoride, whose gap may be several eV too narrow.", "r²SCAN+U can choose the wrong magnetic order, or give one to a crystal that really has none."], "caution": "The crystal's structure or ground state is in some doubt; see the notes after the results.", "values": {"filled_shells": {"Zn 3d": {"electrons_per_atom": 10.0, "centre_eV": -4.08, "lower_mark_eV": -5.7, "upper_mark_eV": -2.0}, "Co 3d": {"electrons_per_atom": 7.1, "centre_eV": -2.07, "lower_mark_eV": -5.3, "upper_mark_eV": -0.1}, "F 2p": {"electrons_per_atom": 5.8, "centre_eV": -3.87, "lower_mark_eV": -5.7, "upper_mark_eV": -2.1}}, "shares_within_0.3_eV_of_the_valence_band_top_percent": {"Co 3d": 86, "F 2p": 12, "Zn 3d": 1, "the rest": 1}, "shares_within_0.3_eV_of_the_conduction_band_bottom_percent": {"Co 3d": 96, "F 2p": 3, "the rest": 1}, "shares_of_the_highest_filled_state_percent": {"Co 3d": 84, "F 2p": 14, "Zn 3d": 2}, "shares_of_the_lowest_empty_state_percent": {"Co 3d": 96, "F 2p": 3, "the rest": 2}, "other_spins_edge_below_the_valence_band_top_eV": 0.69, "other_spins_edge_above_the_conduction_band_bottom_eV": 0.32, "top_and_bottom_have_opposite_spins": false}, "structure": {"cell": {"a": 5.084, "c": 13.759}, "sites": [["Li", "3a", 0, 0, 0], ["Li", "3a", 0, 0, 0.4972], ["Zn", "3a", 0, 0, 0.2065], ["Co", "3a", 0, 0, 0.706], ["F", "9b", 0.0238, 0.3624, 0.7735], ["F", "9b", 0.0229, 0.6654, 0.2737]], "relaxed_in": "r²SCAN+U (U = 2.3 eV on Co)", "starting_structure": "a calculated one from the Alexandria database"}, "ground_state": {"method": "r²SCAN+U", "program": "our DFT code", "energy_above_hull_meV_per_atom": 13, "magnetic_order": "ferromagnetic", "kind_of_order_is_decided_in_this_method": false}, "notes_on_the_results": {"notes": ["The remaining notes are on the crystal's structure and ground state.", "The magnetic order is undecided, since the lowest states are too close to rank with confidence.", "The electrons with a U may settle in several states, and this is the lowest that a search found in this cell."]}, "run_times": {"this_property": ["Our DFT code, r²SCAN+U single point with density of states (10 atoms, 6×6×6 k-mesh, 13×13×13 k-mesh for the density of states, spin-polarised): 39 s on 16 vCPUs (Intel Xeon)."]}}